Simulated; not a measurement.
{"formula": "MgMn2O4", "space_group": "Imma", "property": "electric field gradients and quadrupole couplings", "method": {"name": "r²SCAN+U (U = 1.7 eV on Mn)", "program": "dft", "known_error": "In our tests on 74 crystals, none a known magnet or with a U, 83 quadrupole couplings lay typically 10% from the measured ones, but small ones can be far off, and in four salts with nearly degenerate d orbitals Fe's Mössbauer splittings were mostly 1.6 to 3 times too large."}, "notes": ["The gradients are for atoms at rest. Vzz is the tensor's principal value of largest size. A coupling is the size of eQVzz/h, for the isotope's tabulated quadrupole moment Q (Stone, IAEA, INDC(NDS)-0833, 2021). A site's number counts its element's sites in the structure's order.", "The gradients are those of the magnetic state, whose order, uneven filling of the orbitals or slight distortion can give a site a gradient or an asymmetry that the structure's symmetry forbids. Where it makes a site's atoms differ, the largest is given. An NQR line leaves out the hyperfine field of that order, which would split it.", "The remaining notes are on the crystal's structure and ground state.", "In our tests on oxides, the gap in r²SCAN with a U missed measured ones by 0.5 eV on average, and was about as often too wide as too narrow.", "r²SCAN+U can choose the wrong magnetic order, or give one to a crystal that really has none."], "values": {"sites": {"Mg": {"Vzz_1e21_V_per_m2": 1.6, "asymmetry": 0.59, "isotope": "25Mg", "quadrupole_coupling_size_MHz": 7.71, "highest_NQR_line_MHz": 2.19}, "Mn1": {"Vzz_1e21_V_per_m2": -6.06, "asymmetry": 0.26, "Vzz_axis": "along c (towards a neighbouring O)", "isotope": "55Mn", "quadrupole_coupling_size_MHz": 48.3, "highest_NQR_line_MHz": 14.3}, "Mn2": {"Vzz_1e21_V_per_m2": 1.22, "asymmetry": 0.31, "Vzz_axis": "along b", "isotope": "55Mn", "quadrupole_coupling_size_MHz": 9.76, "highest_NQR_line_MHz": 2.87}, "O1": {"Vzz_1e21_V_per_m2": -8.31, "asymmetry": 0.11, "isotope": "17O", "quadrupole_coupling_size_MHz": 5.14, "highest_NQR_line_MHz": 1.54}, "O2": {"Vzz_1e21_V_per_m2": 6.78, "asymmetry": 0.21, "isotope": "17O", "quadrupole_coupling_size_MHz": 4.2, "highest_NQR_line_MHz": 1.25}}}, "structure": {"cell": {"a": 5.894, "b": 5.953, "c": 8.483}, "sites": [["Mg", "4a", 0, 0, 0], ["Mn", "4c", 0.25, 0.25, 0.25], ["Mn", "4e", 0, 0.25, 0.613], ["O", "8h", 0, 0.0331, 0.247], ["O", "8i", 0.2324, 0.25, 0.0286]], "relaxed_in": "r²SCAN+U (U = 1.7 eV on Mn)", "starting_structure": "a calculated one from the Alexandria database"}, "ground_state": {"method": "r²SCAN+U", "program": "dft", "energy_above_hull_meV_per_atom": 28, "magnetic_order": "antiferromagnetic"}, "notes_on_the_results": {"notes": ["By Löwdin's projections, Mn1's d orbitals hold 4.97 electrons, and dxy + dx²−y² − (dxz + dyz)/2 − dz² is −0.07, with z along the axis of Vzz; Mn2's d orbitals hold 5.22 electrons, and dxy + dx²−y² − (dxz + dyz)/2 − dz² is −0.01, with z along the axis of Vzz. These counts move charge from anions to cations, so they compare only between sites with like neighbours, and to about 0.03 electron. A positive imbalance makes Vzz more positive, but uneven p orbitals, which aren't counted, often outweigh it.", "The remaining notes are on the crystal's structure and ground state.", "The crystal lies 28 meV per atom above another structure of this formula, a measured one (COD 1528844) in space group I4_1/amd."]}, "run_times": {"this_property": ["r²SCAN+U single point with electric field gradients (28 atoms, 150 k-points, spin-polarised): 39 s on 16 vCPUs (AMD EPYC).", "r²SCAN+U single point (28 atoms, 150 k-points, spin-polarised): 42 s on 16 vCPUs (AMD EPYC).", "Together these used 22 vCPU-minutes."]}}